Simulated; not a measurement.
{"formula": "Na3Li2Co3N3", "space_group": "P-62m", "property": "effective masses", "method": {"name": "r²SCAN without spin–orbit coupling or phonons, as the bare bands' conductivity masses, averaged over each edge's carriers at 300 K", "program": "The DFT code and BoltzTraP2 26.3.1", "known_error": "Our tests don't cover masses that fail their checks, or that are from a gap under 0.1 eV."}, "notes": ["The remaining notes are on the crystal's structure and ground state.", "r²SCAN can choose the wrong magnetic order, or give one to a crystal that really has none."], "caution": "Some of these results are doubtful; see the notes after them.", "values": {"electron_mass_mₑ": null, "hole_mass_mₑ": null}, "structure": {"cell": {"a": 7.195, "c": 3.499}, "sites": [["Na", "3f", 0.2588, 0, 0], ["Li", "2c", "1/3", "2/3", 0], ["Co", "3g", 0.606, 0, 0.5], ["N", "3f", 0.6042, 0, 0]], "relaxed_in": "r²SCAN", "starting_structure": "a calculated one, made by putting other elements into a structure from the Materials Project or the Crystallography Open Database and relaxing it with the learned potential PET-OMat"}, "ground_state": {"method": "r²SCAN", "program": "dft", "energy_above_hull_meV_per_atom": 0, "magnetic_order": "antiferromagnetic"}, "notes_on_the_results": {"notes": ["Carrier masses, by BoltzTraP2 on the DFT code's bands in r²SCAN without spin–orbit coupling, whose gap is 0.10 eV. They are averaged over the carriers in all of a band edge's valleys at 300 K, with one relaxation time, and over magnetic domains. The figures in these notes are only a guide, and aren't given as values.", "Electrons: 3.45 mₑ in the ab plane and 12.5 along c, with a harmonic mean of 4.55. Their density-of-states mass, with all bands and valleys, is 10.5 mₑ. At the edge's own wavevector, the next band of its spin lies 0.89 eV higher. Among the states within 0.1 eV of the edge, that vertical distance falls to about 0.30 eV.", "Holes: 7.02 mₑ in the ab plane and 23.7 along c, with a harmonic mean of 9.17. Their density-of-states mass, with all bands and valleys, is 15.1 mₑ. At the edge's own wavevector, the next band of its spin lies 0.21 eV lower. Among the states within 0.1 eV of the edge, that vertical distance falls to about 0.08 eV.", "The magnetic cell is twice as large as the crystal's primitive cell. That folds the bands, so the next band can be the same one, brought from another wavevector.", "With a gap under 0.1 eV the masses are unsure, since a slight error in the levels could close it, or change a light mass greatly.", "The remaining notes are on the crystal's structure and ground state.", "In its magnetic order, a distortion strains the crystal by up to 0.7% and shifts atoms by up to 0.03 Å, which is averaged out in the structure that is given.", "Calculated moments can open a gap as narrow as this crystal's in one that is really a metal, as r²SCAN's do in TaSe₂, though a real gap may also be wider."]}, "run_times": {"this_property": ["r²SCAN single point with band energies, 6 runs (22 atoms, 300 k-points, spin-polarised): from 34 s (bands at 38 k-points) to 86 s (bands at 320 k-points) on 16 vCPUs, summing to 6.2 min.", "BoltzTraP2, band interpolation and Boltzmann transport (22 atoms, 8 bands, 478 irreducible k-points): 4 s on 4 vCPUs (AMD EPYC).", "Together these used 1.7 vCPU-hours."]}}